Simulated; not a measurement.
{"formula": "Rb2Zn3(SeO3)4", "space_group": "P2_1/c", "property": "an insulator's optical gap, which is its quasiparticle gap less the exciton's binding", "method": {"name": "G₀W₀ with the Bethe–Salpeter equation, starting from the crystal as relaxed in r²SCAN", "program": "dft", "as_run": ["Optical gap by G₀W₀ and the Bethe–Salpeter equation, in the DFT code, from r²SCAN's states on its structure from r²SCAN. Spin–orbit coupling, phonons and the ions' screening are left out. G₀W₀'s gap includes the effect of the self-energy's off-diagonal terms."], "by_quantity": ["optical gap: G₀W₀ and the Bethe–Salpeter equation, for the lowest exciton, which may be dark or indirect"], "in_general": "The lowest singlet exciton's binding energy is taken off G₀W₀'s gap from r²SCAN. Spin–orbit coupling, phonons and the ions' screening are left out. The result missed 45 measured optical gaps above 3 eV by 0.4 eV on average, against HSE06's 0.8. It averaged 0.3 eV too low above 5 eV. Those tests extrapolated the basis, where this calculation takes the DFT code's correction for it, and their errors needn't hold where compact d or f levels form a band edge. None of these tests had the self-energy's off-diagonal terms. The DFT code calculates the quasiparticle levels and solves the equation. Our own scripts extrapolate both in k-points, apply the DFT code's correction for the incomplete basis and the effect of its off-diagonal terms, subtract the binding from the gap, and use the Wannier–Mott formula for an exciton that is too wide.", "caveats": ["No parameter was fitted to measurement, but r²SCAN is G₀W₀'s usual start here because it came nearest to measured gaps in tests, which may have included this crystal."]}, "caution": "Some of these results are doubtful; see the notes after them.", "structure": {"cell": {"a": 14.11, "b": 7.082, "c": 14.855, "beta": 94.82}, "sites": [["Rb", "4e", 0.0032, 0.1271, 0.3352], ["Rb", "4e", 0.4953, 0.6605, 0.1717], ["Zn", "4e", 0.1043, 0.1572, 0.0776], ["Zn", "4e", 0.2591, 0.1081, 0.7727], ["Zn", "4e", 0.3864, 0.118, 0.0799], ["Se", "4e", 0.1193, 0.6083, 0.404], ["Se", "4e", 0.2457, 0.5569, 0.7257], ["Se", "4e", 0.255, 0.0119, 0.5581], ["Se", "4e", 0.3841, 0.6705, 0.4064], ["O", "4e", 0.016, 0.7222, 0.3705], ["O", "4e", 0.0781, 0.0909, 0.9501], ["O", "4e", 0.1432, 0.0788, 0.5779], ["O", "4e", 0.1464, 0.532, 0.3008], ["O", "4e", 0.1752, 0.5602, 0.6268], ["O", "4e", 0.2057, 0.1396, 0.2767], ["O", "4e", 0.3005, 0.2109, 0.5146], ["O", "4e", 0.3104, 0.4956, 0.1647], ["O", "4e", 0.3547, 0.0142, 0.1972], ["O", "4e", 0.3715, 0.0458, 0.8566], ["O", "4e", 0.4067, 0.6196, 0.5176], ["O", "4e", 0.4927, 0.7427, 0.3773]], "relaxed_in": "r²SCAN", "starting_structure": "a measured one from the Crystallography Open Database"}, "values": {"optical_gap_by_G₀W₀_and_the_Bethe–Salpeter_equation_in_eV": 5.64, "energy_of_the_lowest_direct_exciton_by_G₀W₀_and_the_Bethe–Salpeter_equation_in_eV": 5.66, "excess_of_the_least_direct_gap_over_the_band_gap_by_G₀W₀_before_the_exciton_in_eV": 0.02, "binding_energy_of_the_exciton_that_the_optical_gap_counts_in_eV": 1.42, "band_gap_by_G₀W₀_before_the_exciton_in_eV": 7.06, "is_found_to_have_a_dark_or_weak_lowest_exciton_with_no_bright_line_within_0.4_eV_(counted_as_no_if_its_brightness_isn't_calculated)": false}, "notes_on_the_results": {"notes": ["Optical gap by G₀W₀ and the Bethe–Salpeter equation, in the DFT code, from r²SCAN's states on its structure from r²SCAN. Spin–orbit coupling, phonons and the ions' screening are left out. G₀W₀'s gap includes the effect of the self-energy's off-diagonal terms.", "Band gap by G₀W₀: 7.06 eV, indirect, from Γ to the zone-boundary point k = (0.5, 0, 0). At their nearest, the two edges' k-points lie 0.22 Å⁻¹ apart. The least direct gap is 7.08 eV, at Γ. Other k-points, in another valley or along a flat band, lie so near an edge in energy that whether the gap is direct is too close to tell. Taken at face value, the valence band is 0.04 eV lower at the zone-boundary point k = (0, 0.5, 0) than at Γ, and the conduction band is about as high at a point near k = (0.44, 0.32, 0.04) as at the zone-boundary point k = (0.5, 0, 0). In r²SCAN the conduction-band bottom is at a point near k = (0.44, 0.32, 0.04), where G₀W₀'s band is too near its own bottom to tell which is lower. Here k is in the reciprocal axes of the conventional cell. The band gap includes +0.40 eV from the DFT code's correction for its incomplete basis, and −0.06 eV from the self-energy's off-diagonal terms, which let the bands mix. The exciton's binding energy is calculated without either.", "On r²SCAN's bands, all moved by one shift, the equation binds the lowest singlet exciton by 1.45 eV below the least direct gap, with an electronic permittivity of 2.60 in the random-phase approximation, after numerical corrections to the 1.17 and 1.17 eV that meshes of 4 and 8 k-points give. On G₀W₀'s own levels, by a run on a coarse mesh, that becomes 1.42 eV.", "The lowest singlet is dark, with an oscillator strength under 0.0001 per nm³. It sets the optical gap all the same, since it can still absorb a little, by itself or with a phonon. The first bright line lies about 37 meV above it.", "Optical gap: 5.64 eV, with a numerical error of about 0.29 eV. That error's share from the basis isn't measured for this crystal, but is taken as 40% of G₀W₀'s correction for it, and at least 0.25 eV. The binding energy is taken off the band gap, which lies a little under the least direct one.", "Where r²SCAN mixes Zn's filled 3d levels into the valence top, the off-diagonal terms can undo part of that and raise the top, though no second code has checked by how much. Any remark on the bands' order is for the states before they mix.", "The compact d levels of Zn converge very slowly with the basis in GW, so where they form a band edge, the gap rests on the DFT code's correction for that basis, and may be off by a few tenths of an eV. But its accuracy isn't established for Zn, where the error may be larger.", "The self-energy's off-diagonal terms, which G₀W₀ usually leaves out, are included here. They change its band gap by −0.06 eV, and that figure may be off by an amount that isn't measured for this crystal."], "on_the_method": {"caveats": ["The compact d levels of Zn converge very slowly with the basis in GW, so where they form a band edge, the gap rests on the DFT code's correction for that basis, and may be off by a few tenths of an eV. But its accuracy isn't established for Zn, where the error may be larger.", "The self-energy's off-diagonal terms, which G₀W₀ usually leaves out, are included here. They change its band gap by −0.06 eV, and that figure may be off by an amount that isn't measured for this crystal."], "uncertainty_of_the_calculation": {"optical gap": "0.29 eV"}}}, "run_times": {"this_calculation": ["G₀W₀@r²SCAN quasiparticle energies with their ground state, 2 runs (84 atoms, 3,739 bands, 100 eV screening cutoff): 84 s (2 k-points) and 3.3 min (4 k-points) on 60 vCPUs.", "G₀W₀@r²SCAN quasiparticle energies without the basis correction, with their ground state (84 atoms, 4 k-points, 3,739 bands, 100 eV screening cutoff): 4.9 min on 60 vCPUs (Intel Xeon).", "G₀W₀@r²SCAN quasiparticle energies with the basis correction, with their ground state (84 atoms, 4 k-points, 2,219 bands, 101 eV screening cutoff): 3.6 min on 60 vCPUs (Intel Xeon).", "G₀W₀@r²SCAN quasiparticle energies with the basis correction and off-diagonal terms, with their ground state (84 atoms, 4 k-points, 2,219 bands, 101 eV screening cutoff): 3.1 min on 60 vCPUs (Intel Xeon).", "r²SCAN single point with band energies, 4 runs (84 atoms): from 39 s (8 k-points, bands at 1 k-point) to 9.0 min (36 k-points, bands at 53 k-points) on 16 vCPUs (Intel Xeon), summing to 13 min.", "r²SCAN DFPT permittivity and Born charges with their ground state (84 atoms, 8 k-points): 61 min on 16 vCPUs (Intel Xeon).", "BSE@r²SCAN singlet and triplet excitons with their ground state and RPA screening, 2 runs (84 atoms, 4 k-points, 114 valence and 12 conduction bands, 1,188 empty bands in the screening, 50 eV screening cutoff): 12 to 28 min each on 16 vCPUs.", "BSE@r²SCAN singlet and triplet excitons with their ground state and RPA screening, 2 runs (84 atoms): 19 min (8 k-points, 114 valence and 12 conduction bands, 1,188 empty bands in the screening, 50 eV screening cutoff) and 35 min (4 k-points, 170 valence and 47 conduction bands, 3,876 empty bands in the screening, 110 eV screening cutoff) on 32 vCPUs (AMD EPYC).", "BSE@G₀W₀@r²SCAN singlet exciton with its quasiparticle energies and ground state (84 atoms, 4 k-points, 114 valence and 12 conduction bands, 3,359 empty bands in the screening, 100 eV screening cutoff): 2.1 h on 32 vCPUs (Intel Xeon).", "Together these used 142 vCPU-hours."]}}